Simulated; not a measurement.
{"formula": "MnNbO4", "space_group": "Pm", "property": "effective masses", "method": {"name": "r²SCAN+U without spin–orbit coupling or phonons, as the bare bands' conductivity masses, averaged over each edge's carriers at 300 K", "program": "The DFT code and BoltzTraP2 26.3.1", "known_error": "We have no test on magnets, whose masses depend strongly on the functional and the U."}, "notes": ["A carrier's mass is the harmonic mean over directions.", "The distance to the next band is the least at one k-point, among the states within 0.1 eV of the edge.", "The moments are held in their order, which a real crystal may have lost at 300 K. Another order, even of nearly the same energy, can halve or double a heavy mass.", "These masses can depend strongly on the U, and with the same U two codes differed by a quarter in one of our tests. Real carriers in such a crystal may hop as small polarons, which are left out.", "Coordinates of k are in the reciprocal axes of the conventional cell.", "The remaining notes are on the crystal's structure and ground state.", "In our tests on oxides, the gap in r²SCAN with a U missed measured ones by 0.5 eV on average, and was about as often too wide as too narrow.", "r²SCAN+U can choose the wrong magnetic order, or give one to a crystal that really has none."], "caution": "Some of these results are doubtful; see the notes after them.", "structure": {"cell": {"a": 4.607, "b": 5.727, "c": 5.388, "beta": 96.54}, "sites": [["Mn", "2c", 0, 0.2426, 0], ["Nb", "1a", 0.4553, 0, 0.5294], ["Nb", "1b", 0.9366, 0.5, 0.4847], ["O", "1a", 0.2106, 0, 0.1843], ["O", "1a", 0.7684, 0, 0.8295], ["O", "1b", 0.1718, 0.5, 0.1928], ["O", "1b", 0.8071, 0.5, 0.8226], ["O", "2c", 0.2468, 0.246, 0.6523], ["O", "2c", 0.7154, 0.2468, 0.3615]], "relaxed_in": "r²SCAN+U (U = 1.7 eV on Mn)", "starting_structure": "a calculated one from the Alexandria database"}, "values": {"electron_mass_mₑ": 2.5, "electron_masses_by_direction_mₑ": {"along b": 1.2, "at 4° from c": 3.8, "at 4° from the normal to the bc plane": 7.0}, "electron_density_of_states_mass_mₑ": 4.0, "effective_density_of_conduction_states_at_300_K_per_cm3": 2e+20, "conduction_bottom_at": "zone-boundary point k = (0.5, 0.5, 0)", "distance_to_the_next_conduction_band_of_its_spin_eV": 1.07, "hole_mass_mₑ": 2.0, "hole_masses_by_direction_mₑ": {"at 7° from [10−1]": 1.1, "along b": 2.6, "at 16° from [101]": 5.3}, "hole_density_of_states_mass_mₑ": 2.2, "effective_density_of_valence_states_at_300_K_per_cm3": 8.4e+19, "valence_top_at": "zone-boundary point k = (0, 0.5, 0.5)", "distance_to_the_next_valence_band_of_its_spin_eV": 0.65}, "ground_state": {"method": "r²SCAN+U", "program": "dft", "energy_above_hull_meV_per_atom": 70, "magnetic_order": "antiferromagnetic"}, "notes_on_the_results": {"notes": ["HSE06 puts the conduction bottom near k = (0.39, 0.5, −0.03), so the electrons' masses may differ from these.", "The gap of these bands, 1.91 eV, is well under HSE06's, 3.26, but HSE06 can overstate the gaps of such compounds, so either may be the nearer.", "The remaining notes are on the crystal's structure and ground state.", "Another structure of this formula, one built by analogy in space group Cmmm, lies 50 meV per atom below the crystal."]}, "run_times": {"this_property": ["r²SCAN+U single point with band energies, 6 runs (12 atoms, 280 k-points, spin-polarised): from 16 s (bands at 1 k-point) to 68 s (bands at 320 k-points) on 16 vCPUs, summing to 5.2 min.", "BoltzTraP2, band interpolation and Boltzmann transport (12 atoms, 4 bands, 705 irreducible k-points): 12 s on 4 vCPUs (AMD EPYC).", "Together these used 85 vCPU-minutes."]}}